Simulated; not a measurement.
{"formula": "Sr5P4", "space_group": "Cmce", "property": "spin–orbit splittings at the band edges", "method": {"name": "r²SCAN with spin–orbit coupling", "program": "dft", "known_error": "In our tests on 11 semiconductors with no atom heavier than tellurium, r²SCAN's split-off energies were typically 5% under the measured ones (in Carrier and Wei, arXiv:cond-mat/0403409), while its gaps are usually too narrow, and its spin splittings have had only one test against measurement (Sakano et al., arXiv:1205.3005)."}, "notes": ["The bands, and so the gap, were made self-consistent with spin–orbit coupling, with no atom moved.", "The crystal has an inversion, which with time reversal keeps every level twofold, so no band's spins are split.", "Coordinates of k are in the reciprocal axes of the conventional cell."], "caution": "The crystal's structure or ground state is in some doubt; see the notes after the results.", "values": {"r²SCAN_gap_without_the_coupling_eV": 1.06, "r²SCAN_gap_with_the_coupling_eV": 1.06, "valence_top_at": "Γ", "conduction_bottom_at": "near k = (0.01, 0.01, 0.49)", "valence_spin_splitting_meV": 0, "valence_spin_splitting_coefficient_α_eV_Å": 0, "conduction_spin_splitting_meV": 0, "conduction_spin_splitting_coefficient_α_eV_Å": 0}, "structure": {"cell": {"a": 15.729, "b": 7.918, "c": 7.963}, "sites": [["Sr", "4a", 0, 0, 0], ["Sr", "16g", 0.147, 0.1686, 0.3365], ["P", "8d", 0.1963, 0, 0], ["P", "8f", 0, 0.103, 0.6025]], "relaxed_in": "r²SCAN+rVV10", "starting_structure": "a guess, made by putting other elements into another crystal's structure, and relaxing or resizing it with learned potentials"}, "ground_state": {"method": "r²SCAN+rVV10", "program": "dft", "energy_above_hull_meV_per_atom": 0, "magnetic_order": "none"}, "notes_on_the_results": {"notes": ["Without the coupling, neither edge is a threefold level that lies clear of the other bands, so no split-off energy is given.", "The remaining notes are on the crystal's structure and ground state.", "At its size, the gap in r²SCAN+rVV10 is typically 20 to 40% too narrow, by our tests, and can be under half the real one."]}, "run_times": {"this_property": ["r²SCAN single point, 2 runs (18 atoms): 13 s (3×3×3 k-mesh) and 26 s (90 k-points) on 4 vCPUs (AMD EPYC).", "r²SCAN single point with band energies, 2 runs (18 atoms, 3×3×3 k-mesh): 10 s (bands at 37 k-points) and 12 s (bands at 52 k-points) on 16 vCPUs (AMD EPYC).", "r²SCAN single point with band energies (18 atoms, 3×3×3 k-mesh, bands at 11 k-points): 16 s on 4 vCPUs (AMD EPYC).", "r²SCAN+SOC single point with band energies (18 atoms, 3×3×3 k-mesh, with a search for the band edges over many further k-points): 20 s on 16 vCPUs (AMD EPYC).", "Together these used 15 vCPU-minutes."]}}